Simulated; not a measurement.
{"material": "amorphous Ta₆₀Si₄₀ oxide", "nominal_atomic_percent": {"O": 69.7, "Si": 12.12, "Ta": 18.18}, "how_its_cells_were_made": "The learned potential PET-MAD-S 1.6 cooled 6 melts of about 99 atoms (starting temperature 4300 to 4500 K) at 96 to 99 K/ps, with its pressure corrected to DFT's, to 45% of their starting temperature, and then to 300 K in a few ps. VASP, in r²SCAN+rVV10 without spin, then relaxed each glass's atoms and volume at 0 K. Springs kept the hot anions from pairing. So fast a quench leaves more disorder than a real glass has, and the composition may really crystallise or unmix.", "cell": "Number 5 of 6. One cell's values scatter about the glass's.", "atoms_in_the_cell": {"O": 69, "Si": 12, "Ta": 18}, "structure": {"method": "A learned potential's quench, last relaxed in r²SCAN+rVV10 by our DFT code.", "cubic_cell_side_angstrom": 11.328, "positions_angstrom": {"O": [[11.12, 8.63, 4.81], [11.12, 3.7, 8.57], [3.65, 10.62, 0.99], [7.45, 3.62, 2.88], [3.61, 1.08, 5.7], [2.53, 2.97, 10.8], [6.31, 11.14, 0.14], [10.16, 10.59, 2.9], [1.71, 5.38, 7.75], [0.97, 8.89, 10.43], [0.2, 6.35, 1.24], [9.01, 1.56, 3.56], [3.45, 2.96, 8.01], [4.38, 3.78, 2.97], [5.79, 4.18, 8.24], [7.23, 6.5, 2.5], [2.55, 11.0, 3.37], [4.98, 2.86, 0.56], [2.81, 7.89, 0.82], [9.1, 6.84, 0.33], [10.25, 1.36, 1.25], [2.28, 6.61, 5.34], [1.51, 4.11, 2.04], [6.41, 5.38, 4.72], [10.16, 4.09, 1.88], [3.92, 8.92, 9.8], [5.31, 7.38, 0.98], [7.14, 8.59, 10.99], [8.72, 10.39, 0.57], [7.75, 10.63, 4.04], [1.58, 8.07, 3.22], [10.81, 8.7, 1.3], [5.93, 1.24, 7.15], [10.7, 0.01, 7.71], [9.43, 8.9, 6.93], [7.78, 10.63, 9.35], [9.99, 11.21, 5.37], [7.87, 6.21, 8.59], [5.75, 7.56, 8.3], [9.15, 7.63, 3.55], [3.12, 7.62, 7.64], [7.03, 1.87, 9.44], [10.64, 6.07, 7.52], [4.27, 6.23, 9.63], [5.04, 3.16, 5.86], [7.73, 2.21, 0.68], [10.72, 10.98, 10.4], [2.35, 11.1, 9.87], [1.53, 10.57, 5.93], [1.22, 10.83, 1.1], [6.12, 1.78, 4.35], [2.75, 1.71, 1.83], [1.15, 1.31, 8.54], [11.25, 5.85, 3.56], [8.5, 6.57, 5.97], [3.58, 8.82, 4.85], [6.63, 8.5, 4.96], [0.61, 9.19, 7.86], [6.7, 5.49, 10.93], [0.06, 2.44, 5.97], [7.45, 10.56, 6.64], [4.03, 5.32, 6.75], [4.53, 1.18, 9.89], [8.89, 1.81, 7.46], [3.6, 5.35, 0.91], [5.32, 10.86, 5.22], [9.87, 7.93, 9.42], [3.81, 6.83, 3.1], [0.28, 5.96, 9.97]], "Si": [[7.49, 10.16, 10.88], [5.23, 1.35, 5.67], [3.89, 6.84, 1.46], [6.79, 10.11, 5.23], [2.81, 7.58, 4.14], [4.54, 3.87, 7.23], [4.22, 7.66, 8.83], [2.72, 6.25, 6.85], [2.54, 0.14, 1.83], [9.21, 0.0, 3.98], [0.3, 5.24, 8.51], [0.17, 4.99, 2.17]], "Ta": [[10.5, 10.84, 1.03], [3.27, 3.53, 1.34], [7.53, 0.64, 7.98], [5.94, 3.69, 3.96], [0.6, 10.66, 9.06], [8.95, 2.63, 2.02], [6.12, 1.63, 11.03], [10.85, 2.06, 7.55], [10.81, 7.41, 10.98], [6.11, 5.79, 9.15], [11.02, 7.7, 3.06], [9.21, 7.2, 7.7], [7.19, 6.96, 0.7], [2.88, 1.82, 9.43], [3.12, 10.67, 5.07], [2.69, 9.45, 11.13], [10.97, 9.81, 6.24], [7.56, 6.96, 4.41]]}}, "density": {"method": "The volume that VASP's r²SCAN+rVV10 gave after the learned potential's quench.", "known_error": "It was 4% from the measured density (root mean square) in 45 oxide glasses and dense films.", "g_per_cm3": 5.37}, "thermal_conductivity": {"method": "Calculated by the harmonic theory of Allen and Feldman, in r²SCAN+rVV10 without spin, by our plane-wave PAW DFT code. That relaxed the cell's atoms again at its volume, to 0.003 eV/Å, and found its force constants by perturbation theory, at 500 eV and Γ. They were interpolated to 4×4×4 wavevectors, with the long-ranged forces of the Born charges. A mode's diffusivity sums its couplings to the others by the heat flux, and we gave that sum's delta function a Gaussian's standard deviation of 1.2 meV, which is four spacings of the lower half of the modes. The modes have Bose–Einstein statistics, and the structure is frozen at every temperature. Anharmonicity, the long free paths of sound waves, any electrons' heat and a film's interfaces are left out.", "known_error": "It usually reads low, and it failed its check on films. For about 55 bulk oxide glasses at room temperature, it gave a median 0.8 of the measured value, and 0.65 to 1.1 for eight in ten. About a quarter of those were measured as diffusivities, which we multiplied by our own heat capacities. For 19 oxide and nitride films the median was 0.8 too, but that range was 0.5 to 1.6, and it predicted the changes between one laboratory's films no better than assuming none. In–Zn and In–Ga–Zn oxides read 0.45 to 0.75, and no oxide of Hf or Zr could be checked. Other temperatures are nearly unchecked, and the cold values can be much lower still, as Si₃N₄'s was at 100 K.", "at_300_k_w_per_m_k": 0.665, "along_x_y_and_z_at_300_k_w_per_m_k": [0.652, 0.613, 0.728], "by_temperature_w_per_m_k": {"100 K": 0.365, "150 K": 0.479, "200 K": 0.558, "250 K": 0.618, "300 K": 0.665, "400 K": 0.731, "500 K": 0.773, "600 K": 0.8}}, "dielectric_response": {"method": "Perturbation theory in r²SCAN+rVV10 by our DFT code, on a shifted 2×2×2 mesh, with the ions' part from the harmonic modes at Γ. One soft mode can dominate that part in a cell.", "known_error": "These weren't themselves checked against measurements. In 356 oxide cells both constants were a median 2% above those of a method in VASP, whose static constant erred by about 25% against measured oxides. That one was 1.6 to 1.8 times too high for five of nine films with much La or Zr, and only 0.4 to 0.6 of the four highest measured constants, those of Nb₂O₅, SrTa₂O₆, LaLuO₃ and a bismuth borate.", "electronic_dielectric_constant": 3.31, "static_dielectric_constant": 11.1, "mean_born_charges_e": {"O": -2.15, "Si": 3.83, "Ta": 5.7}}, "run_times": ["r²SCAN+rVV10 relaxation, perturbation theory with a field and Allen–Feldman sums in our DFT code (99 atoms): 558 s on 16 vCPUs (AMD EPYC)."]}